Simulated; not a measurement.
{"formula": "BaNb7O9", "space_group": "P4/mmm", "property": "pair of antisites", "of": {"defect": "Ba and Nb on each other's sites", "ends_as": "another defect, in which an exchanged atom lies far from the site that it was given", "charge": 0}, "method": {"name": "r²SCAN supercell, relaxed in a fixed cell", "program": "dft", "known_error": "It wasn't checked against measurement; in seven tests a larger cell changed it by up to 0.34 eV, and may change it by more where the two atoms aren't neighbours or leave their sites."}, "notes": ["Two nearby atoms of unlike elements, from among Ba and Nb, were exchanged in a supercell of 85 atoms that repeats every 9.4 Å, and all atoms were relaxed in the fixed cell.", "An element's sites are numbered in the order in which the structure lists them."], "caution": "Some of these results are doubtful; see the notes after them.", "values": {"energy_to_exchange_two_nearby_atoms_eV": 7.27}, "structure": {"cell": {"a": 4.2, "c": 12.451}, "sites": [["Ba", "1a", 0, 0, 0], ["Nb", "1d", 0.5, 0.5, 0.5], ["Nb", "2h", 0.5, 0.5, 0.1684], ["Nb", "4i", 0, 0.5, 0.3284], ["O", "1c", 0.5, 0.5, 0], ["O", "2e", 0, 0.5, 0.5], ["O", "2g", 0, 0, 0.3344], ["O", "4i", 0, 0.5, 0.1609]], "relaxed_in": "r²SCAN", "starting_structure": "a measured one from the Crystallography Open Database"}, "ground_state": {"method": "r²SCAN", "program": "dft", "energy_above_hull_meV_per_atom": 0, "magnetic_order": "none"}, "notes_on_the_results": {"notes": ["The cheapest pair is Ba–Nb2 (3.64 Å), whose exchange takes 7.27 eV.", "The exchanged Nb ends 1.2 Å from the site that it was given, so the energy is that of what the swap turns into, and not of a plain pair of antisites. The distances that shorten by 0.4 Å or more, to under 3.6 Å, are 1 Nb–O from 2.97 to 1.72 Å, 2 Ba–Nb from 4.20 to 3.27 Å, 4 Nb–O from 2.94 to 2.11 Å, 4 Nb–Nb from 3.64 to 3.15 Å, 2 Nb–O from 4.69 to 3.45 Å, 1 O–O from 4.20 to 2.93 Å and 6 more, which may include new bonds. Besides, 1 Nb, 1 Ba and 1 O move by 1.0 to 2.6 Å.", "It has a moment of 0.53 μB.", "A learned potential (PET-OMat) gave DFT its first guess, and found no other low minimum by pushing the atoms around this pair, leaving aside any in which it goes back. Further pairs were relaxed only with that potential, which puts Ba–Nb1 (6.90 Å) and Ba–Nb3 (4.60 Å) higher, though it can misrank them."]}, "run_times": {"this_property": ["The learned potential PET-OMat, relaxations of a supercell with an antisite pair (85 atoms, 3 defect positions): 71 s on 16 vCPUs (Intel Xeon).", "r²SCAN relaxation in a fixed cell, 3 runs (85 atoms, 18 k-points): from 9.1 min (5 steps) to 17 min (spin-polarised, 6 steps) on 16 vCPUs, summing to 43 min.", "r²SCAN single point, 2 runs: 23 s (17 atoms, 720 k-points) and 4.4 min (85 atoms, 18 k-points, spin-polarised) on 16 vCPUs (AMD EPYC).", "r²SCAN single point (17 atoms, 90 k-points): 10 s on 4 vCPUs (AMD EPYC).", "r²SCAN single point (85 atoms, 144 k-points, spin-polarised): 34 min on 32 vCPUs (AMD EPYC).", "Together these used 31 vCPU-hours.", "Its runs, timed or not, include those on the perfect crystal."]}}